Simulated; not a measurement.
{"formula": "Y5Au2Bi", "space_group": "I4/mcm", "property": "orbital make-up of the electronic states", "method": {"name": "r²SCAN, with Löwdin's projections of the states", "program": "our DFT code", "known_error": "In our tests on 61 crystals, our DFT code and VASP agreed within 0.05 eV on a centre and 1 point on a share nine times in ten, but another choice of orbitals often changes a share by 10 to 60% of itself, and typically moves a centre by 0.1 eV, or by 0.3 for an early metal's d and 0.7 for a metal's p."}, "notes": ["Our DFT code projects the states on free atoms' orbitals, made orthogonal by Löwdin's method, and our own script averages over energy, so counts and shares are approximate.", "A shell's centre is the mean energy of the middle 80% of its filled states, over all its element's atoms, and its marks are the means around their 10% and 90% points. Its count includes its share of the bonds, so a formally empty shell has one too.", "Energies are from the Fermi level, and states are counted down to −12 eV, or −17 for Y 4d, Bi 6s and Bi 6p. A shell may have gaps between its marks, so its centre is a mean and needn't be a level. Weight in a distant band can pull a mark far out, and the centre too.", "Densities of states are of both spins, and are converged to about 5%, except beside narrow peaks and in dips. Those at the Fermi level are averaged over about 0.1 eV, so beside a steep edge they take in its tail.", "The rest of the states lies in shells that aren't named, such as most elements' outer s, or in no orbital, as between the atoms. Most metals' empty p shells aren't projected on, so their neighbours' counts and shares take in part of that weight.", "The d shell of Y is wide enough to take in part of the neighbours' states, so its weight in the filled states and at the Fermi level can be too high.", "These states are calculated without spin–orbit coupling, which would split Au 5d and Bi 6p."], "structure": {"cell": {"a": 8.129, "c": 13.156}, "sites": [["Y", "4c", 0, 0, 0], ["Y", "16l", 0.1549, 0.6549, 0.1396], ["Au", "8h", 0.3623, 0.8623, 0], ["Bi", "4a", 0, 0, 0.25]], "relaxed_in": "r²SCAN", "starting_structure": "a calculated one from the Alexandria database"}, "values": {"filled_shells": {"Y 4d": {"electrons_per_atom": 2.1, "centre_eV": -1.74, "lower_mark_eV": -5.2, "upper_mark_eV": -0.2}, "Au 5d": {"electrons_per_atom": 9.5, "centre_eV": -5.09, "lower_mark_eV": -5.5, "upper_mark_eV": -4.6}, "Bi 6s": {"electrons_per_atom": 1.6, "centre_eV": -11.29, "lower_mark_eV": -11.4, "upper_mark_eV": -10.1}, "Bi 6p": {"electrons_per_atom": 3.9, "centre_eV": -2.91, "lower_mark_eV": -4.0, "upper_mark_eV": -1.4}}, "states_at_the_fermi_level_per_eV_per_atom": 0.87, "mean_states_per_eV_per_atom_in_ranges_from_the_fermi_level": {"−1.5 to 0 eV": 0.76, "−0.3 to 0 eV": 1.02, "0 to 0.3 eV": 0.55, "0 to 1.5 eV": 0.98}, "shares_at_the_fermi_level_percent": {"Y 4d": 73, "Bi 6p": 3, "Au 5d": 2, "the rest": 22}, "states_at_the_fermi_level_per_eV_per_atom_of_its_element": {"Y 4d": 1.01, "Au 5d": 0.076, "Bi 6s": 0.015, "Bi 6p": 0.19}}, "ground_state": {"method": "r²SCAN", "program": "our DFT code", "energy_above_hull_meV_per_atom": 7, "magnetic_order": "none"}, "notes_on_the_results": {"notes": ["Within 1.5 eV of the Fermi level the density of states, per eV and atom and averaged over about 0.1 eV, is highest (1.55) at +0.95 eV. Within 1.5 eV of the Fermi level it is lowest (0.34) at +0.30 eV."]}, "run_times": {"this_property": ["Our DFT code, r²SCAN single point with density of states (16 atoms, 6×6×6 k-mesh, 10×10×10 k-mesh for the density of states): 40 s on 16 vCPUs (AMD EPYC)."]}}